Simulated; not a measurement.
{"formula": "TaFe4", "space_group": "I4/m", "property": "magnetocrystalline anisotropy and orbital moments", "method": {"name": "r²SCAN with spin–orbit coupling, in the projected form, by second variation, summed by tetrahedra, without the spins' canting", "program": "dft", "known_error": "On 20 ferromagnetic metals in our tests, given their measured structures and orders, it had the measured easy direction for 16 and the anisotropy constant within a factor of two for 10, but another order can reverse its sign. r²SCAN has no unique form for spins that can tilt. On 60 random magnets with small cells, in the DFT code but with smearing, older PAW data and coarser k-meshes, the spin–orbit part in its multicollinear form, which we trust less, differed from the projected form's by a median of 21%, and had the other sign for 6."}, "notes": ["The anisotropy field is 2K/M, the magnetic hardness is √(K/μ₀M²), and the bound on the energy product is for a coercivity as large as that field.", "With so heavy an element, second variation can be a third off a self-consistent result.", "The anisotropy is for 0 K, and includes the dipolar energy. We haven't tested the orbital moments against measurements.", "The remaining notes are on the crystal's structure and ground state.", "r²SCAN puts the magnetic metals Cr, Fe and Co too low in energy beside many of their compounds, so one that has been made can seem unstable, most of all where that element is among its competing phases.", "r²SCAN can give a metal moments that are too large, or that the real one lacks, and can choose the wrong order."], "values": {"anisotropy_constant_MJ_per_m3": 4.88, "anisotropy_energy_meV_per_magnetic_atom": 0.49, "easy_axis": "c", "direction_is_clear_of_the_k_point_error": true, "anisotropy_field_T": 7.9, "magnetic_hardness_parameter": 1.59, "bound_on_the_energy_product_kJ_per_m3": 479, "spin_magnetisation_T": 1.55, "orbital_moments_μB": {"spins along c": {"Ta": -0.029, "Fe": 0.064}, "spins along a": {"Ta": -0.039, "Fe": 0.061}}}, "structure": {"cell": {"a": 6.508, "c": 3.013}, "sites": [["Ta", "2a", 0, 0, 0], ["Fe", "8h", 0.1892, 0.3963, 0]], "relaxed_in": "r²SCAN", "starting_structure": "a calculated one from the Alexandria database"}, "ground_state": {"method": "r²SCAN", "program": "dft", "energy_above_hull_meV_per_atom": 43, "magnetic_order": "ferrimagnetic"}, "notes_on_the_results": {"notes": ["Spin–orbit coupling is added to the collinear state by second variation. In r²SCAN the spin moments within atomic spheres are Ta −0.61, Fe 2.50 μB. The magnetic atoms are taken to be those of Fe.", "The easy axis is c. Spins at right angles to it, along a, cost 0.49 meV per magnetic atom more, so K = 4.88 MJ/m³, to within about 0.13 from the k-points and how they are summed.", "In meV per magnetic atom, the energy along a less that along c is made of +0.47 from spin–orbit coupling in second variation with smearing, +0.00 from removing the smearing and +0.02 from the dipolar fields between the atoms (without a sample's shape). Half the change in each element's spin–orbit energy is Ta +0.47, Fe −0.07. That splits what two elements cause together equally between them, and would add up to the first part if second order were exact.", "Orbital moments are means over a site's atoms, projected on orthogonalised (Löwdin) atomic orbitals, in second variation, and positive where parallel to the atom's spin.", "The dipolar part is summed over the spin density of the run without spin–orbit coupling. It leaves out each atom's field on itself, taking an atom to be all the points that lie nearest to it.", "In its projected form, r²SCAN sees the spin density only along the direction that is being tested, so a tilt of the spins away from that direction has no exchange field. Symmetry lets the spins cant when they lie along some of these directions. The projected form leaves out the energy of that canting, which can exceed the whole anisotropy, and reverse its sign.", "The finest k-mesh has 5,184 points. The directions' energies are summed on it by tetrahedra, which have no smearing but converge more slowly with the k-mesh. The density, the spin and orbital moments and the elements' shares have a Gaussian smearing of 0.1 eV. The PAW data and the cutoff, of 561 eV, are the defaults of the DFT code."]}, "run_times": {"this_property": ["r²SCAN single point (5 atoms, 648 k-points, spin-polarised): 16 s on 4 vCPUs (Intel Xeon).", "NumPy and SciPy, dipolar sum over the spin density: 2 s on 4 vCPUs (Intel Xeon).", "r²SCAN single point with force-theorem magnetic anisotropy, continued from the converged state (5 atoms, 648 k-points, 5,184-point k-mesh for the non-self-consistent bands, spin-polarised): 3.0 min on 4 vCPUs (Intel Xeon).", "Together these used 13 vCPU-minutes."]}}